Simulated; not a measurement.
{"material": "amorphous SiO₂/largely crystalline HfO₂ with an oxide layer of 50% La and 50% Nb, at 10.9×10¹⁴ cations/cm²", "family": "thinner and thicker dipole layers between amorphous silica and largely crystalline hafnia", "design": {"dopant": "La", "codopant": "Nb", "share": 50, "cations": 12}, "added_cations_1e14_per_cm2": {"La": 5.44, "Nb": 5.44}, "method": "Learned potentials made this structure. NEP89 quenched the two films, and PET-MAD relaxed them, and then, with every mass set to 25 u, melted the middle of the stack at 5000 K, held it at 3200 K for 4.5 ps, cooled it to 1400 K in 9 ps and then to 100 K, and relaxed it. r²SCAN at 500 eV (PAW, Γ point, dipole correction) then relaxed it for up to 12 steps, towards 0.12 eV/Å. Atoms tagged 0 stayed where the potentials put them, and those tagged 2 moved as one body. The undoped stacks' and crystalline oxides' values were calculated beforehand in the DFT code, with the same PAW files. A threshold shift is the vacuum step of a blank, which is the same stack with a layer of HfO₂, less this stack's. The blank's layer has as many cations as this one. What HSE06 adds to the blank is taken from a blank with eight. No cell was tested for whether bonds still join the silica to the hafnia.", "check_against_measurements": "At this dose the method failed its check. With La, Al and Y, mean shifts from the blank were 0.37 V off, where predicting no shift gives 0.29, though the three came out in the measured order. From the stack with no layer, which wasn't the check's zero, they were 0.20 V off. The measured values were interpolated or scaled from other doses, and the other elements and quantities are unchecked at this one. Measured with La alone, in other stacks: −55 mV for each 10¹⁴/cm² (Suarez-Segovia et al., IEEE Electron Device Letters), and −0.35 V from a cap of unknown dose (Sato et al., VLSI Symposium 2008). No measured shift was compared for Nb.", "limits": "There is no silicon channel, gate metal or fixed charge, and the layer was put at the interface by hand. The potentials have no explicit long-range electrostatics. PET-MAD's energies favour large dipoles more than r²SCAN's do, so it probably exaggerates differences between layers. The slab's free faces can set its gap. The melt's height is fixed by an assumed volume for each oxide, which the added thickness mostly repeats.", "note": "This is one small glass. Its step scatters from glass to glass by 0.6 to 1.2 V, depending on the layer, so only the mean of many is a prediction. A state's shares are as the DFT code divides it among the atoms, and another division would give other shares.", "zero_of_the_shifts": "The blank only adds HfO₂ to HfO₂, which should shift nothing, yet its vacuum step lies 0.41 ± 0.05 V from that of the stack with no layer, for an unknown cause. So the zero of these shifts is unsure by about that much, and those from the blank were mostly more negative than the measured ones.", "threshold_shift_of_all_cells_V": {"mean": -0.447, "standard_error": 0.075, "cells": 128, "mean_from_the_stack_with_no_layer": -0.037}, "r2SCAN": {"vacuum_step_hafnia_less_silica_eV": -0.379, "slab_gap_eV": 2.776, "highest_filled_state_shares": {"O": 0.95, "Si": 0.0, "Hf": 0.04, "La": 0.01, "Nb": 0.0}, "lowest_empty_state_shares": {"O": 0.32, "Si": 0.0, "Hf": 0.05, "La": 0.01, "Nb": 0.62}, "threshold_shift_V": -1.02, "largest_force_left_eV_per_angstrom": 0.058, "dopants": {"La": {"effective_coordination_number": 6.11, "oxygen_bond_angstrom": 2.47, "share_of_its_oxygens_on_Si": 0.09, "share_of_its_oxygens_on_Hf": 0.66}, "Nb": {"effective_coordination_number": 5.28, "oxygen_bond_angstrom": 1.96, "share_of_its_oxygens_on_Si": 0.0, "share_of_its_oxygens_on_Hf": 0.75}}, "Si_O_Si_bridges": 47, "oxygens_on_one_Si": 2, "O_O_bonds": 0}, "structure_from_the_learned_potentials": {"cell_angstrom": [10.5, 10.5, 31.0], "elements": "O Si O O O Si Si Si Si O O Si O O Si O O Si O O O Si O O O O O Si Si Si O O O O O Si O Si O Si O O O Si Si O O O Si Si O O Si O Si O O O O O O Si O O Si O O O O O O Si Hf O O Hf O Hf O Hf O O Hf O Hf O O O O O Hf Hf Hf O O Hf O O O Hf O Hf O Hf O O O O Hf Hf Hf Hf O Hf O O O Hf O O O O O Hf O Hf O O O O Hf O O O O Hf O O O O O Hf O O La Nb O O O O O O O La O O O O Nb O O O Nb La O La O Nb O La O O Nb Nb O O O O La O", "tags": "000101101000011110101101111000110100010111000001100111101000011001010111222211211122221111112221221122221111221112222112212122111112211121222211111111111111111111111111111111111111", "positions_angstrom": [[9.705, 2.914, 5.245], [5.353, 4.503, 6.656], [2.316, 9.972, 5.77], [9.064, 4.645, 12.018], [0.91, 6.389, 7.586], [9.169, 6.259, 11.807], [5.084, 9.45, 11.548], [0.956, 6.766, 5.987], [1.559, 7.121, 11.522], [6.154, 0.969, 7.852], [7.594, 1.298, 5.684], [10.492, 2.656, 8.396], [0.578, 3.699, 7.3], [7.741, 8.639, 10.263], [4.913, 2.732, 11.05], [1.486, 7.308, 9.935], [2.189, 10.091, 10.131], [9.18, 1.547, 6.022], [5.266, 9.9, 9.977], [6.654, 5.392, 6.277], [1.014, 3.735, 11.684], [2.3, 10.02, 11.75], [1.204, 1.643, 8.774], [1.09, 0.43, 12.372], [9.687, 8.164, 17.151], [5.246, 2.129, 12.497], [5.129, 5.755, 15.931], [7.882, 5.614, 7.282], [3.874, 9.891, 6.307], [2.011, 6.292, 8.772], [0.137, 6.787, 12.281], [6.428, 6.278, 9.924], [5.508, 2.968, 6.139], [6.145, 3.701, 10.582], [10.183, 0.298, 5.672], [0.75, 9.684, 6.236], [4.953, 0.424, 5.604], [7.747, 7.181, 9.549], [9.308, 1.839, 7.62], [2.315, 4.482, 11.085], [10.162, 0.097, 10.154], [3.591, 3.606, 11.33], [0.666, 5.363, 5.164], [6.073, 1.426, 6.286], [3.725, 6.947, 6.469], [9.153, 5.271, 6.438], [5.13, 4.514, 8.277], [2.133, 4.846, 9.5], [9.959, 3.437, 11.344], [10.303, 4.247, 5.979], [4.221, 5.457, 6.012], [9.875, 3.34, 9.73], [0.981, 0.09, 9.181], [8.137, 7.357, 12.51], [6.313, 4.736, 9.373], [3.804, 10.355, 7.871], [9.519, 1.992, 11.964], [2.442, 7.147, 5.533], [4.506, 8.368, 6.232], [0.769, 9.697, 7.869], [0.193, 8.203, 5.77], [7.879, 8.894, 11.877], [6.561, 9.723, 12.332], [7.91, 7.113, 7.933], [4.909, 0.551, 8.821], [1.892, 8.51, 12.233], [7.689, 4.542, 8.504], [4.521, 1.815, 9.758], [3.37, 6.848, 8.065], [4.756, 7.998, 12.1], [9.06, 6.469, 10.209], [10.08, 0.488, 11.727], [0.986, 6.62, 25.398], [0.977, 2.618, 23.83], [0.985, 5.143, 24.014], [4.483, 1.366, 25.41], [6.35, 3.694, 22.21], [4.047, 2.617, 21.569], [2.735, 5.47, 25.83], [0.973, 2.845, 21.362], [4.465, 9.34, 20.036], [4.142, 8.657, 16.755], [6.233, 4.029, 24.304], [6.235, 0.218, 25.836], [0.982, 1.363, 25.41], [7.981, 10.397, 24.016], [4.602, 4.266, 20.46], [7.456, 8.777, 19.802], [2.413, 1.4, 21.686], [6.288, 9.191, 22.091], [6.197, 4.127, 17.017], [3.184, 5.119, 19.256], [7.984, 6.619, 25.401], [4.48, 7.867, 23.822], [0.983, 10.398, 24.008], [6.444, 5.052, 20.615], [2.732, 2.66, 25.784], [7.979, 2.62, 23.824], [8.125, 6.268, 20.18], [4.423, 2.212, 14.341], [6.236, 7.909, 25.778], [7.983, 1.368, 25.408], [4.484, 10.394, 24.021], [2.733, 4.028, 24.308], [9.807, 1.746, 21.757], [1.269, 8.743, 19.034], [2.787, 1.602, 15.543], [6.207, 5.377, 18.605], [6.233, 9.281, 24.306], [9.732, 9.284, 24.294], [4.414, 7.932, 21.684], [8.986, 2.012, 18.705], [1.329, 5.465, 20.177], [4.484, 6.614, 25.405], [2.727, 7.912, 25.775], [9.726, 2.664, 25.786], [7.979, 7.869, 23.815], [1.253, 6.084, 22.154], [2.506, 3.995, 22.261], [9.734, 5.474, 25.828], [4.483, 5.143, 24.015], [9.827, 5.676, 18.274], [9.734, 7.915, 25.765], [3.252, 8.376, 18.53], [4.48, 2.616, 23.825], [2.732, 9.28, 24.3], [3.962, 4.019, 17.596], [7.912, 0.934, 20.118], [10.09, 6.901, 21.316], [5.972, 0.104, 18.296], [8.006, 7.916, 21.597], [9.735, 0.22, 25.826], [6.234, 5.468, 25.829], [10.436, 3.352, 19.553], [2.868, 0.041, 17.852], [7.797, 2.2, 21.708], [2.729, 0.218, 25.829], [10.208, 4.422, 22.037], [7.983, 5.147, 24.013], [0.986, 7.869, 23.812], [6.23, 2.66, 25.779], [9.732, 4.031, 24.309], [3.065, 6.539, 22.166], [6.188, 6.67, 21.738], [1.859, 2.31, 17.745], [9.748, 5.216, 20.148], [6.838, 8.586, 15.878], [2.838, 6.488, 17.718], [2.662, 6.632, 14.926], [9.464, 9.239, 22.181], [8.918, 0.256, 17.51], [0.273, 0.762, 19.056], [2.738, 9.154, 14.538], [4.953, 7.847, 14.542], [5.888, 2.708, 15.493], [9.145, 9.813, 12.377], [2.814, 9.15, 22.206], [0.973, 9.93, 16.176], [6.196, 10.26, 20.047], [2.575, 3.053, 19.829], [9.886, 2.874, 16.934], [2.522, 5.888, 11.876], [3.235, 5.225, 15.997], [0.931, 10.016, 21.227], [8.122, 3.703, 20.342], [6.928, 0.482, 16.252], [3.994, 6.949, 19.857], [9.946, 4.763, 16.598], [3.814, 10.406, 12.126], [7.505, 7.29, 17.621], [5.678, 1.367, 21.192], [1.46, 4.466, 16.714], [3.19, 10.262, 15.958], [0.05, 9.68, 17.756], [10.237, 5.838, 15.133], [3.487, 3.961, 14.621], [4.876, 0.228, 15.046], [7.265, 2.583, 17.798], [0.748, 7.891, 14.744], [7.954, 5.043, 16.48]]}, "structure_after_r2SCAN": {"cell_angstrom": [10.5, 10.5, 31.0], "elements": "O Si O O O Si Si Si Si O O Si O O Si O O Si O O O Si O O O O O Si Si Si O O O O O Si O Si O Si O O O Si Si O O O Si Si O O Si O Si O O O O O O Si O O Si O O O O O O Si Hf O O Hf O Hf O Hf O O Hf O Hf O O O O O Hf Hf Hf O O Hf O O O Hf O Hf O Hf O O O O Hf Hf Hf Hf O Hf O O O Hf O O O O O Hf O Hf O O O O Hf O O O O Hf O O O O O Hf O O La Nb O O O O O O O La O O O O Nb O O O Nb La O La O Nb O La O O Nb Nb O O O O La O", "tags": "000101101000011110101101111000110100010111000001100111101000011001010111222211211122221111112221221122221111221112222112212122111112211121222211111111111111111111111111111111111111", "positions_angstrom": [[9.705, 2.914, 5.245], [5.353, 4.503, 6.656], [2.316, 9.972, 5.77], [9.093, 4.635, 12.009], [0.91, 6.389, 7.586], [9.192, 6.247, 11.792], [5.108, 9.436, 11.512], [0.956, 6.766, 5.987], [1.58, 7.118, 11.498], [6.154, 0.969, 7.852], [7.594, 1.298, 5.684], [10.492, 2.656, 8.396], [0.578, 3.699, 7.3], [7.782, 8.641, 10.242], [4.936, 2.717, 10.985], [1.49, 7.32, 9.914], [2.207, 10.087, 10.113], [9.18, 1.547, 6.022], [5.313, 9.928, 9.958], [6.654, 5.392, 6.277], [1.044, 3.708, 11.653], [2.33, 10.008, 11.732], [1.204, 1.643, 8.774], [1.119, 0.416, 12.354], [10.159, 8.104, 16.825], [5.378, 2.013, 12.339], [5.442, 5.65, 15.688], [7.882, 5.614, 7.282], [3.874, 9.891, 6.307], [2.011, 6.292, 8.772], [0.152, 6.798, 12.238], [6.438, 6.285, 9.917], [5.508, 2.968, 6.139], [6.163, 3.699, 10.552], [10.183, 0.298, 5.672], [0.75, 9.684, 6.236], [4.953, 0.424, 5.604], [7.765, 7.177, 9.548], [9.308, 1.839, 7.62], [2.348, 4.466, 11.076], [10.172, 0.095, 10.148], [3.628, 3.59, 11.323], [0.666, 5.363, 5.164], [6.073, 1.426, 6.286], [3.725, 6.947, 6.469], [9.153, 5.271, 6.438], [5.13, 4.514, 8.277], [2.15, 4.845, 9.489], [9.983, 3.425, 11.344], [10.303, 4.247, 5.979], [4.221, 5.457, 6.012], [9.874, 3.335, 9.727], [0.99, 0.09, 9.182], [8.142, 7.339, 12.478], [6.316, 4.748, 9.368], [3.804, 10.355, 7.871], [9.547, 1.982, 11.971], [2.442, 7.147, 5.533], [4.506, 8.368, 6.232], [0.769, 9.697, 7.869], [0.193, 8.203, 5.77], [7.904, 8.881, 11.857], [6.58, 9.688, 12.315], [7.91, 7.113, 7.933], [4.909, 0.551, 8.821], [1.918, 8.504, 12.209], [7.689, 4.542, 8.504], [4.482, 1.839, 9.689], [3.37, 6.848, 8.065], [4.797, 7.96, 11.97], [9.072, 6.444, 10.192], [10.106, 0.478, 11.724], [1.336, 6.59, 25.168], [1.328, 2.588, 23.599], [1.336, 5.114, 23.784], [4.834, 1.336, 25.18], [6.702, 3.662, 21.983], [4.385, 2.577, 21.347], [3.085, 5.44, 25.6], [1.322, 2.826, 21.133], [4.822, 9.24, 19.81], [4.497, 8.599, 16.609], [6.583, 4.0, 24.074], [6.586, 0.188, 25.606], [1.332, 1.333, 25.179], [8.332, 10.367, 23.785], [4.971, 4.189, 20.207], [7.806, 8.739, 19.569], [2.746, 1.373, 21.459], [6.644, 9.16, 21.863], [6.541, 4.056, 16.811], [3.523, 5.041, 19.04], [8.334, 6.589, 25.17], [4.83, 7.837, 23.592], [1.334, 10.368, 23.778], [6.793, 5.007, 20.387], [3.082, 2.63, 25.554], [8.329, 2.59, 23.594], [8.472, 6.225, 19.972], [4.723, 2.114, 14.239], [6.586, 7.88, 25.547], [8.333, 1.338, 25.178], [4.835, 10.365, 23.791], [3.084, 3.998, 24.078], [10.15, 1.725, 21.5], [1.57, 8.638, 18.855], [3.142, 1.525, 15.444], [6.586, 5.346, 18.37], [6.584, 9.251, 24.075], [10.083, 9.254, 24.064], [4.761, 7.859, 21.47], [9.319, 1.94, 18.528], [1.664, 5.422, 19.958], [4.834, 6.584, 25.175], [3.078, 7.882, 25.545], [10.076, 2.634, 25.556], [8.33, 7.839, 23.585], [1.584, 6.075, 21.942], [2.859, 3.963, 22.031], [10.085, 5.445, 25.598], [4.833, 5.113, 23.784], [10.118, 5.624, 18.031], [10.084, 7.885, 25.535], [3.576, 8.276, 18.361], [4.83, 2.586, 23.595], [3.082, 9.251, 24.07], [4.326, 3.942, 17.386], [8.236, 0.881, 19.925], [10.436, 6.884, 21.068], [6.242, 0.122, 18.113], [8.356, 7.88, 21.371], [10.085, 0.19, 25.596], [6.584, 5.438, 25.598], [10.78, 3.318, 19.314], [3.082, -0.112, 17.696], [8.141, 2.17, 21.494], [3.079, 0.188, 25.599], [10.551, 4.4, 21.813], [8.333, 5.117, 23.782], [1.336, 7.839, 23.581], [6.581, 2.631, 25.549], [10.082, 4.002, 24.079], [3.4, 6.492, 21.977], [6.54, 6.626, 21.513], [2.174, 2.238, 17.56], [10.108, 5.182, 19.909], [7.201, 8.507, 15.712], [3.19, 6.421, 17.514], [2.948, 6.524, 14.76], [9.804, 9.209, 21.958], [9.244, 0.121, 17.383], [0.632, 0.726, 18.852], [3.03, 9.028, 14.436], [5.282, 7.759, 14.436], [6.246, 2.634, 15.288], [9.157, 9.812, 12.363], [3.167, 9.108, 21.971], [1.277, 10.002, 15.942], [6.524, 10.219, 19.847], [2.916, 3.01, 19.614], [10.222, 2.742, 16.706], [2.534, 5.881, 11.849], [3.543, 5.116, 15.796], [1.274, 9.982, 21.023], [8.467, 3.651, 20.107], [7.268, 0.401, 16.082], [4.328, 6.848, 19.67], [10.259, 4.623, 16.382], [3.845, 10.392, 12.088], [7.948, 7.224, 17.457], [6.001, 1.316, 20.978], [1.785, 4.408, 16.602], [3.487, 10.16, 15.811], [0.455, 9.652, 17.56], [10.577, 5.624, 14.888], [3.747, 3.853, 14.422], [5.185, 0.129, 14.892], [7.616, 2.523, 17.597], [1.015, 7.773, 14.714], [8.293, 4.949, 16.246]]}, "run_times": ["melt and quench of 2 cells with the learned potential PET-MAD, 64 runs (180 atoms): 2,250 to 5,180 s each on 4 vCPUs (AMD EPYC, Intel Xeon).", "r²SCAN relaxation, 128 runs (180 atoms): 137 to 967 s each on 16 vCPUs (AMD EPYC, Intel Xeon).", "HSE06 single point, 4 runs (180 atoms): 591 to 1,078 s each on 16 vCPUs (AMD EPYC, Intel Xeon)."]}